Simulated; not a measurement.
{"fragment": "CH3F", "formula": "CH3F", "face": "γ-TiAl(110)", "about": "Part of a network of reactions for the thermal atomic layer deposition of TiAl on itself. The slab was cut from the crystal at rev-vdW-DF2's lattice (a = 2.808, c = 4.064 Å), and is 8.4 Å thick, with its lowest 57% of atoms held and Al outermost. Its indices are those of the usual four-atom cell, whose a is √2 times that one. In rev-vdW-DF2 it had the lowest surface energy, by only 1 to 3%, of 8 endings of 5 low-index faces that aren't polar, each in its smallest cell, at chemical potentials midway between those of the film's equilibria with its two neighbouring solids. In rev-vdW-DF2's tests of this slab with Cl, CO and an adatom, a finer k-mesh than the energies' moved an energy of adsorption by up to 0.02 eV (1.3%), a wider cell (where the site was the same) by 0.02 eV (1.4%), and more held layers by 0.09 eV (6.0%), where the percentages are of those energies' mean size. The film is taken to be this form of the crystal, though it may grow in another, or be amorphous. The clean slab has no moment in rev-vdW-DF2, but r²SCAN+rVV10 has a magnetic state that is 5 meV an atom lower, which isn't used.", "method": "Plane-wave PAW DFT. rev-vdW-DF2 made the structures and vibrations, from starts that learned potentials proposed, and r²SCAN+rVV10, optB88-vdW and RPBE are single points on those structures. optB88-vdW is close kin to rev-vdW-DF2, so their agreement shows little, and RPBE has no dispersion, so it binds large fragments too weakly. A star marks what is adsorbed. Each fragment is alone in its cell on a clean face, where a film that grows is crowded and rough. Energies are electronic, with no zero-point energy unless they say so. The slab is Al48Ti36, with its lowest 48 atoms held, in a cell of 1.37 nm² by 25 Å, with a dipole correction. Its k-mesh is 2×2 shifted for structures and 3×3 for energies, which are extrapolated from a Gaussian smearing of 0.2 eV. Each energy had a search for lower electronic states. rev-vdW-DF2's also tested for a magnet, and the other methods have spin only where it found one. Free molecules and solids were relaxed in rev-vdW-DF2 too, in cells and meshes of their own, and each method has one cutoff for them and the slab. Atoms count as bonded within 1.22 times the sum of their covalent radii plus 0.1 Å, and hollows of different stacking aren't told apart. Wavenumbers are with the slab held still, so by the reduced mass the stretch of a bond to one of its atoms is too low, by up to about half where that atom is much the lighter.", "search": "The learned potential PET-MAD relaxed 40 starts, which were made by docking it at random sites. It then tried 16 changes to the lowest. Another learned potential relaxed 96 more starts. DFT relaxed 5 of the proposed structures.", "known_errors": ["Against 9 binding energies of H, O and small molecules on Ru, Rh and Ir, derived from measurements, the mean absolute error was 0.33 eV (29% of the mean size) in rev-vdW-DF2, 0.49 (43%) in r²SCAN+rVV10, 0.33 (29%) in optB88-vdW and 0.29 (25%) in RPBE. In rev-vdW-DF2, all of them were too strong. RPBE's error is mostly that of NH₃ and two alkanes, which it binds too weakly or not at all. In rev-vdW-DF2, 7 differences between them of over 0.2 eV (0.61 on average) were 25% off, and 100% had the right sign. So rev-vdW-DF2 missed our pass mark (0.2 eV and 25%, with differences under 50% off and 85% right in sign). Trends between faces are barely tested. No measured case had a halogen, a precursor or a large ligand, or was on Mo or a compound.", "A random 75 early fragments were searched again, about three times as hard and from another seed. In rev-vdW-DF2 that found a state over 0.1 eV lower (3% of a mean formation energy) in 6 of them, by at most 0.8 eV. The larger ones among them had had about 50 to 65 starts on PET-MAD, where later ones have 112."], "adsorption_energy_eV": {"reaction": "CH3F(g) → CH3F*", "rev-vdW-DF2": -0.27, "r²SCAN+rVV10": -0.33, "optB88-vdW": -0.31, "RPBE": 0.04, "range": "0.37 eV, 156% of their mean size (0.06 eV without RPBE)", "signs": "differ, but only by RPBE's"}, "formation_energy_eV": {"reaction": "CH4(g) + HF(g) → CH3F* + H2(g)", "rev-vdW-DF2": 0.84, "r²SCAN+rVV10": 0.87, "optB88-vdW": 0.77, "RPBE": 1.25, "range": "0.48 eV, 51% of their mean size (0.10 eV without RPBE)", "signs": "agree"}, "desorption": {"about": "Whole, by detailed balance with an ideal gas, assuming that every collision sticks with no barrier, on 15 sites a nm². It may react sooner. The adsorbate's atoms vibrate harmonically on a rigid slab, with imaginary modes and those under 50 cm⁻¹ raised to that, which understates the entropy of what is loosely bound.", "°C": [200, 300, 400], "rev-vdW-DF2_zero_point_change_on_adsorbing_eV": 0.03, "free_energy_of_adsorption_at_10_Pa_eV": {"rev-vdW-DF2": [0.76, 0.96, 1.15], "r²SCAN+rVV10": [0.7, 0.9, 1.09], "optB88-vdW": [0.72, 0.92, 1.11]}, "log10_rate_constant_per_s": {"rev-vdW-DF2": [12.2, 12.5, 12.7], "r²SCAN+rVV10": [11.6, 12.0, 12.3], "optB88-vdW": [11.8, 12.2, 12.4], "range": [0.6, 0.5, 0.4]}, "unbound_at_this_structure_or_too_weakly_bound_for_a_rate_in": ["RPBE"]}, "in_rev-vdW-DF2": {"bonded": "F to 1 Al", "bonds_to_the_slab_Å": {"F5–Al(s)": [2.24]}, "own_bonds_Å": {"C1–H2": 1.1, "C1–H3": 1.09, "C1–H4": 1.1, "C1–F5": 1.44}, "bader_charge_e": -0.1, "bader_charges_e": {"C1": 0.46, "H2": 0.05, "H3": 0.05, "H4": 0.05, "F5": -0.72}, "work_function_eV": {"clean": 4.29, "with_it": 3.79}, "largest_move_of_a_slab_atom_Å": 0.06, "wavenumbers_cm-1": "29 61 74 86 91 158 887 1136 1139 1408 1421 1431 2965 3063 3080", "poses_and_their_eV_above_it_on_the_structures_mesh": [["F to 1 Al", 0.0], ["no bond to the slab", 0.15]], "structure_Å": "C1 0.00 0.00 3.02; H2 0.53 0.91 2.71; H3 -0.27 0.02 4.09; H4 0.56 -0.90 2.75; F5 -1.24 -0.04 2.30; Al(s) -1.30 -0.03 0.06"}, "run_times": ["a search for a fragment's poses with the learned potential PET-MAD (89 atoms): 280 s on 16 vCPUs (AMD EPYC).", "relaxations with a learned potential, and not DFT (89 atoms): 14 s on one shared H100.", "rev-vdW-DF2 relaxation of a slab, 6 runs (84 to 89 atoms): 24 to 1,085 s each on 16 vCPUs (AMD EPYC, Intel Xeon).", "rev-vdW-DF2 single point on a slab, with a search for lower electronic states, 3 runs (84 to 89 atoms): 22 to 260 s each on 16 vCPUs (AMD EPYC).", "r²SCAN+rVV10 single point on a slab, with a search for lower electronic states, 2 runs (84 to 89 atoms): 85 to 128 s each on 16 vCPUs (AMD EPYC).", "optB88-vdW single point on a slab, with a search for lower electronic states, 2 runs (84 to 89 atoms): 35 to 43 s each on 16 vCPUs (AMD EPYC).", "RPBE single point on a slab, with a search for lower electronic states, 2 runs (84 to 89 atoms): 26 to 29 s each on 16 vCPUs (AMD EPYC).", "rev-vdW-DF2 force constants of an adsorbate by finite differences in the DFT code (89 atoms): 554 s on 16 vCPUs (AMD EPYC)."]}